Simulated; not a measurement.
{"film": "amorphous InGaZnO₄ of low density (5.53 g/cm³)", "defect": "one added H", "method": "Plane-wave PAW DFT in VASP 6.6.1, with the potentials In_d, Ga_d_GW, Zn, O and H, at 450 eV, in a periodic amorphous cell of about 72 metal atoms, made self-consistent at the one k-point (¼, ¼, ¼). Each run begins with a rough one in PBEsol, which in a charged cell gives a BRMIX warning, as it starts from neutral atoms. Every run is a single point at a structure that r²SCAN relaxed in our DFT code, in a cell that a learned potential had quenched. A defect's structure is a minimum from a search about one site. It needn't be the lowest there, nor its charge the stable one. The cell has one defect for about 100 O, and a uniform background cancels any charge. Its O are matched to the perfect film's by the least movement, which also names any vacant site, and a distance from the defect is from the nearest of that site and its H. r²SCAN and LAK are meta-GGAs, and HSE06 is a screened hybrid. A quadrupole coupling, as NMR sees it, is C_Q = eQV_zz/h, where V_zz is the largest principal value in size of the electric field gradient at the nucleus, with the atoms at rest and no spin. η is that tensor's asymmetry, from 0 to 1, and near 1 the sign of C_Q means little. Q is 2.85783 for ²H, −25.58 for ¹⁷O, 772 for ¹¹⁵In, 107 for ⁷¹Ga and 122 for ⁶⁷Zn, in mb (Pyykkö, Mol. Phys. 116, 1328, 2018), the last good to 8%. The cores are frozen, so their polarisation is left out. The atoms described are any H, any hydroxyl's O, the nearest metal to any H on metal and, where electrons are trapped, the nearby metal or pair of metals whose spheres gain most s electrons in r²SCAN. Beside an H, those must also match the metals that hold the electrons in our DFT code. If that leaves no O or no metal, the most changed one is added, which is that within 4 Å whose 1s level the defect moves most, up or down. In, Ga and Zn count as bonded to O within 2.65, 2.35 and 2.5 Å, and to H within 2.45, 2.2 and 2.25, and H to O within 1.3.", "film's_making": "The film is modelled by 8 cubic, periodic and stoichiometric cells of 168 atoms, with no surface and no hydrogen of their own. A learned potential cooled each from a melt, at 10 K/ps from 1,900 to 700 K, in a swollen box that it then released, which left it less dense, with wider voids. r²SCAN relaxed the cells to zero pressure, though a cube keeps a shear stress of about 1 GPa, and aged them: it put a vacancy (neutral, and +2) or a proton at each O, or a hydride beside each metal atom, relaxed, undid that and relaxed again, and kept any form that was over 0.04 eV lower with no O–O or metal–metal bond. A wider search can still find lower ones. A sputtered or ALD film isn't made so, and its structure may differ.", "known_errors": "Against PySCF's r²SCAN with all electrons in 11 small molecules, the gradients at In, Ga and Zn were on average 10 to 12% too small with the usual potentials, and 2 to 4% with semicore ones, which free the next s and p shells. With either they were about 4% too small at O, and 3% too large at H. In four cells of amorphous InGaZnO₄, semicore potentials raised In's by 10%, Ga's by 9% and Zn's by 4%. No value here is corrected for that. In five defects' cells with the usual potentials, a cutoff of 600 eV or four k-points moved an element's in r²SCAN by under 1% on average. No larger cell was tried, and no second code has repeated a film.", "lab_check": "Against seven measured couplings of Zn, Ga and O in crystalline oxides and hydroxides, r²SCAN's median miss was 20%, which misses our bar of 15%, LAK's 20% and HSE06's 18%. r²SCAN's were 20 to 26% too small at three Ga, 43% at the one Zn, and up to 17% too large at three O. With semicore potentials, which we tried afterwards, its median miss was 18%. We found none at In or H, or in a film.", "series": "Quadrupole couplings: added H atoms in amorphous InGaZnO₄ of low density (5.53 g/cm³)", "cell": {"name": "cell 1, site 145", "atoms_with_no_defect": "In24 Ga24 Zn24 O96", "side_Å": 13.11, "film's_density_g/cm³": 5.53}, "charge": "−1", "hydrogen_is": "a hydroxyl", "atoms_within_4_Å_of_the_defect_or_described_below,_by_their_numbers_in_this_cell,_xyz_in_Å": "H 168: 0.00 0.00 0.00; O 91: 0.22 0.76 0.56; O 165: -0.80 -0.26 -2.12; Zn 51: -1.36 1.41 1.58; Ga 28: 0.77 2.41 -0.56; O 134: -0.25 -2.56 -0.37; In 3: 1.93 0.25 1.88; O 163: 1.80 1.26 -1.69; O 112: 0.48 -1.32 2.41; Zn 66: -2.17 1.15 -1.36; O 126: -2.80 0.86 0.40; Ga 32: -1.39 -1.99 -1.73; O 101: -0.90 2.53 -1.33; Ga 27: -0.47 -2.59 1.44; Ga 44: 0.84 0.29 -2.87; O 145: 1.26 3.14 1.06; O 131: -3.12 -1.68 -1.00; O 155: -1.62 0.45 3.28; In 8: 4.62 1.34 1.22", "about_this_form": ["This form is a minimum in r²SCAN, but not in HSE06. Relaxing it in HSE06 in our DFT code led to another structure, with a move of 1.0 Å and a formation energy about 0.2 eV lower. All values here, HSE06's included, are at r²SCAN's structure.", "Its H is bonded as at charge +1, and metals nearby trap the two further electrons. Except in Ga-rich films with no In, such forms nearly always lie over their site's form at +1 in HSE06, even with the Fermi level at the conduction edge.", "The film doesn't go back once this defect is undone, so its changes include a lasting rearrangement."], "nuclei": [{"nucleus": "²H of atom 168", "is": "a hydroxyl's H", "neighbours_(and_how_many_O_each_metal_has)": "nearest O at 0.970 and 2.29 Å; its O has Zn at 1.99 Å (4 O), Ga at 2.07 Å (5 O), In at 2.22 Å (3 O)", "C_Q_MHz": {"r²SCAN": 0.284, "LAK": 0.284, "HSE06": 0.285}, "η": {"r²SCAN": 0.01, "LAK": 0.01, "HSE06": 0.02}}, {"nucleus": "¹⁷O of atom 91", "is": "a hydroxyl's O", "neighbours_(and_how_many_O_each_metal_has)": "Zn at 1.99 Å (4 O), Ga at 2.07 Å (5 O), In at 2.22 Å (3 O); H at 0.970 Å", "from_the_defect_Å": 0.97, "in_the_perfect_film": "Zn at 1.91 Å (4 O), Ga at 1.94 Å (5 O), In at 2.06 Å (5 O)", "moved_from_there_Å": 0.09, "in_the_perfect_film_in_r²SCAN": {"C_Q_MHz": 3.29, "η": 0.37}, "C_Q_MHz": {"r²SCAN": -6.46, "LAK": -6.75, "HSE06": -6.44}, "η": {"r²SCAN": 0.27, "LAK": 0.24, "HSE06": 0.27}}, {"nucleus": "¹¹⁵In of atom 3", "is": "a metal with a share of the trapped electrons", "neighbours": "O at 2.19, 2.20 and 2.22 Å; nearest metal In at 2.98 Å", "from_the_defect_Å": 2.71, "in_the_perfect_film": "O at 2.06, 2.07, 2.15, 2.19 and 2.32 Å; nearest metal Ga at 3.13 Å", "moved_from_there_Å": 0.3, "s_electrons_gained_in_r²SCAN": 0.21, "in_the_perfect_film_in_r²SCAN": {"C_Q_MHz": -300, "η": 0.26}, "C_Q_MHz": {"r²SCAN": -323, "LAK": -330, "HSE06": -339}, "η": {"r²SCAN": 0.59, "LAK": 0.56, "HSE06": 0.58}}, {"nucleus": "¹¹⁵In of atom 8", "is": "a metal with a share of the trapped electrons", "neighbours": "O at 2.10, 2.15, 2.18, 2.47 and 2.50 Å; nearest metal Zn at 2.94 Å", "from_the_defect_Å": 4.96, "in_the_perfect_film": "O at 2.13, 2.15, 2.17, 2.25, 2.29 and 2.46 Å; nearest metal Zn at 3.02 Å", "moved_from_there_Å": 0.58, "s_electrons_gained_in_r²SCAN": 0.06, "in_the_perfect_film_in_r²SCAN": {"C_Q_MHz": -169, "η": 0.62}, "C_Q_MHz": {"r²SCAN": -173, "LAK": -182, "HSE06": -181}, "η": {"r²SCAN": 0.86, "LAK": 0.82, "HSE06": 0.89}}], "other_atoms_within_4_Å": {"columns": "the atom (and its neighbours), its distance from the defect in Å, C_Q in MHz in the perfect film in r²SCAN, the same here in r²SCAN, LAK and HSE06, and η here in r²SCAN", "rows": ["O 165 (InGa2Zn) 2.29 -2.66 -2.14 -2.03 -2.21 0.77", "Zn 51 (4 O) 2.51 -14.0 -13.7 -14.0 -14.2 0.24", "Ga 28 (5 O) 2.59 16.7 -18.5 -18.6 -19.2 0.24", "O 134 (Ga3) 2.60 5.24 4.57 4.24 4.73 0.81", "O 163 (Ga2Zn) 2.77 4.62 5.05 4.68 5.21 0.69", "O 112 (InGa2) 2.79 6.93 6.72 6.31 6.90 0.35", "Zn 66 (4 O) 2.81 22.5 26.8 27.2 27.3 0.38", "O 126 (InGaZn2) 2.95 -1.01 2.21 2.07 2.26 0.49", "Ga 32 (5 O) 2.98 -18.6 -14.5 -14.5 -15.2 0.82", "O 101 (InGaZn) 2.99 4.01 4.35 4.06 4.53 0.27", "Ga 27 (4 O) 3.00 18.3 16.5 16.4 17.2 0.30", "Ga 44 (4 O) 3.01 20.8 -15.8 -15.8 -16.6 0.99", "O 145 (In2Ga, was In3Ga) 3.55 -2.88 -3.11 -2.99 -3.20 0.89", "O 131 (InGa2) 3.68 4.97 5.08 4.77 5.29 0.54", "O 155 (InGaZn) 3.69 -3.86 -3.61 -3.44 -3.76 0.74"]}, "run_times": ["r²SCAN ground state, with core levels and field gradients, in VASP, 2 runs (168 to 169 atoms): 917 to 1,008 s each on 16 vCPUs (AMD EPYC).", "LAK ground state, with core levels and field gradients, in VASP (169 atoms): 757 s on 16 vCPUs (AMD EPYC).", "HSE06 ground state, with core levels and field gradients, in VASP (169 atoms): 3,878 s on 16 vCPUs (AMD EPYC)."]}